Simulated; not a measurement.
{"formula": "Sc2TiCo5B2", "space_group": "P4/mbm", "property": "a calculation that gave no result", "of": {"calculation": "magnetocrystalline anisotropy", "settings": {"functional": "r2SCAN", "self-consistent": false}}, "method": {"name": "magnetocrystalline anisotropy, for the crystal as relaxed in r²SCAN", "program": "dft"}, "notes": ["The remaining notes are on the crystal's structure and ground state.", "r²SCAN puts the magnetic metals Cr, Fe and Co too low in energy beside many of their compounds, so one that has been made can seem unstable, most of all where that element is among its competing phases.", "r²SCAN can give a metal moments that are too large, or that the real one lacks, and can choose the wrong order."], "structure": {"cell": {"a": 8.77, "c": 2.964}, "sites": [["Sc", "4g", 0.1756, 0.6756, 0], ["Ti", "2a", 0, 0, 0], ["Co", "2c", 0, 0.5, 0.5], ["Co", "8j", 0.069, 0.2234, 0.5], ["B", "4g", 0.3804, 0.8804, 0]], "relaxed_in": "r²SCAN", "starting_structure": "a calculated one from the Alexandria database"}, "ground_state": {"method": "r²SCAN", "program": "dft", "energy_above_hull_meV_per_atom": 28, "magnetic_order": "ferrimagnetic", "kind_of_order_is_decided_in_this_method": false}, "notes_on_the_results": {"notes": ["The anisotropy is not settled, since the spins' response to spin–orbit coupling comes out unstable. An unstable response may be the method's fault, or the calculated collinear order may be no minimum."]}, "run_times": {"this_calculation": ["r²SCAN single point with force-theorem magnetic anisotropy, stopped by an error, 3 runs (20 atoms, 162 k-points, spin-polarised): 4.6 to 14 min each on 16 vCPUs, summing to 30 min."]}}